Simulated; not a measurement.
{"material": "amorphous Al₇₇Hf₁₇Sr₆ oxide", "nominal_atomic_percent": {"Al": 30.14, "Hf": 6.65, "O": 60.86, "Sr": 2.35}, "how_its_cells_were_made": "The learned potential PET-MAD-S 1.6 cooled 6 melts of about 100 atoms (starting temperature 3300 to 3500 K) at 73 to 77 K/ps, with its pressure corrected to DFT's, to 45% of their starting temperature, and then to 300 K in a few ps. VASP, in r²SCAN+rVV10 without spin, then relaxed each glass's atoms and volume at 0 K. Springs kept the hot anions from pairing. So fast a quench leaves more disorder than a real glass has, and the composition may really crystallise or unmix.", "cells": 6, "density": {"method": "The volume that VASP's r²SCAN+rVV10 gave after the learned potential's quench.", "known_error": "It was 4% from the measured density (root mean square) in 45 oxide glasses and dense films.", "g_per_cm3": 4.66}, "thermal_conductivity": {"method": "Calculated by the harmonic theory of Allen and Feldman, in r²SCAN+rVV10 without spin, by our plane-wave PAW DFT code. That relaxed each cell's atoms again at its volume, to 0.003 eV/Å, and found its force constants by perturbation theory, at 500 eV and Γ. They were interpolated to 4×4×4 wavevectors, with the long-ranged forces of the Born charges. A mode's diffusivity sums its couplings to the others by the heat flux, and we gave that sum's delta function a Gaussian's standard deviation of 1.4 meV, which is four spacings of the lower half of the modes. The modes have Bose–Einstein statistics, and the structure is frozen at every temperature. Anharmonicity, the long free paths of sound waves, any electrons' heat and a film's interfaces are left out.", "known_error": "It usually reads low, and it failed its check on films. For about 55 bulk oxide glasses at room temperature, it gave a median 0.8 of the measured value, and 0.65 to 1.1 for eight in ten. About a quarter of those were measured as diffusivities, which we multiplied by our own heat capacities. For 19 oxide and nitride films the median was 0.8 too, but that range was 0.5 to 1.6, and it predicted the changes between one laboratory's films no better than assuming none. In–Zn and In–Ga–Zn oxides read 0.45 to 0.75, and no oxide of Hf or Zr could be checked. Other temperatures are nearly unchecked, and the cold values can be much lower still, as Si₃N₄'s was at 100 K.", "numerical_tests": "In tests on three to fourteen oxide cells each, other k-points, a higher cutoff or HSE06 moved the value at 300 K by under 2%. Twice the atoms moved Al₂O₃'s by 2%, and SiO₂'s by −1 ± 8%. VASP's force constants, with our own sum, agreed within 3% in two cells.", "cautions": ["Some of these results are doubtful; see the notes after them."], "at_300_k_w_per_m_k": 1.08, "its_standard_error_over_the_cells": 0.03, "by_cell_at_300_k_w_per_m_k": {"1": 1.11, "2": 0.968, "3": 1.09, "4": 1.21, "5": 1.08, "6": 1.06}, "thermal_diffusivity_at_300_k_mm2_per_s": 0.441, "by_temperature_w_per_m_k": {"100 K": 0.42, "150 K": 0.654, "200 K": 0.84, "250 K": 0.98, "300 K": 1.08, "400 K": 1.22, "500 K": 1.3, "600 K": 1.35}, "notes_on_the_results": {"cautions": ["In cell 4, some interpolated modes away from Γ are imaginary, and are left out."]}}, "minimum_thermal_conductivity": {"method": "Cahill and Pohl's formula, for comparison, with the speeds of sound from Voigt's averages of VASP's r²SCAN+rVV10 elastic constants. For those a learned potential proposed how the ions follow a strain.", "known_error": "For about 75 oxides and nitrides, the value at 300 K was a median 1.0 times the measured one, and 0.7 to 1.6 for eight in ten. Such cells' Young's moduli average about a fifth under the measured ones, so the speeds are probably a tenth low.", "longitudinal_and_transverse_speeds_km_per_s": [6.37, 3.46], "at_300_k_w_per_m_k": 1.2, "at_high_temperature_w_per_m_k": 1.5}, "thermodynamics": {"method": "Our harmonic sums over the same r²SCAN+rVV10 modes of our DFT code, at constant volume.", "known_error": "They weren't checked against measurements. They leave out anharmonicity, expansion, the glass transition and the configurational entropy.", "heat_capacity_j_per_g_k": {"100 K": 0.172, "150 K": 0.286, "200 K": 0.385, "250 K": 0.465, "300 K": 0.528, "400 K": 0.613, "500 K": 0.664, "600 K": 0.696}, "vibrational_entropy_at_300_k_j_per_k_and_mole_of_atoms": 15.1, "zero_point_energy_mev_per_atom": 84.4}, "vibrations": {"method": "Our sums over the same harmonic r²SCAN+rVV10 modes and Allen–Feldman diffusivities of our DFT code, with the cells pooled. A participation ratio is 1 where all atoms share a mode's energy equally.", "known_error": "They weren't checked against measurements. In four cells of various glasses, VASP's wavenumbers agreed within about 5 cm⁻¹ (root mean square). So small a cell describes the lowest band poorly, and overstates a localised mode's participation ratio.", "columns": ["per cent of the modes", "their mean diffusivity in mm²/s", "per cent of the conductivity at 300 K", "their mean participation ratio at Γ", "per cent of the infrared intensity at Γ, by the Born charges of every cell"], "by_wavenumber_per_cm": {"0 to 50": [0.7, 1.519, 3.7, 0.16, 0.1], "50 to 100": [4.2, 0.567, 8.0, 0.13, 0.6], "100 to 150": [5.8, 0.473, 9.0, 0.21, 1.4], "150 to 200": [6.3, 0.488, 9.8, 0.4, 2.0], "200 to 250": [7.0, 0.491, 10.4, 0.46, 2.6], "250 to 300": [7.3, 0.49, 10.4, 0.47, 3.4], "300 to 350": [7.4, 0.475, 9.8, 0.46, 5.1], "350 to 400": [7.1, 0.447, 8.2, 0.46, 5.7], "400 to 450": [6.5, 0.429, 6.7, 0.46, 7.1], "450 to 500": [6.0, 0.418, 5.6, 0.42, 7.0], "500 to 550": [6.1, 0.372, 4.6, 0.39, 9.3], "550 to 600": [5.8, 0.341, 3.7, 0.37, 9.9], "600 to 650": [5.4, 0.3, 2.7, 0.36, 9.6], "650 to 700": [5.2, 0.268, 2.1, 0.32, 9.1], "700 to 750": [4.9, 0.251, 1.6, 0.29, 8.2], "750 to 800": [4.2, 0.265, 1.3, 0.24, 7.5], "800 to 850": [4.1, 0.266, 1.1, 0.21, 4.6], "850 to 900": [3.1, 0.265, 0.8, 0.2, 3.1], "900 to 950": [2.0, 0.239, 0.4, 0.11, 2.7], "950 to 1000": [0.8, 0.155, 0.1, 0.05, 1.1], "1000 to 1050": [0.1, 0.207, 0.0, null, 0.0]}}, "dielectric_response": {"method": "Perturbation theory in r²SCAN+rVV10 by our DFT code, on a shifted 2×2×2 mesh, with the ions' part from the harmonic modes at Γ. One soft mode can dominate that part in a cell, so these are medians over every cell.", "known_error": "These weren't themselves checked against measurements. In 356 oxide cells both constants were a median 2% above those of a method in VASP, whose static constant erred by about 25% against measured oxides. That one was 1.6 to 1.8 times too high for five of nine films with much La or Zr, and only 0.4 to 0.6 of the four highest measured constants, those of Nb₂O₅, SrTa₂O₆, LaLuO₃ and a bismuth borate.", "electronic_dielectric_constant": 3.13, "static_dielectric_constant": 11.5, "mean_born_charges_e": {"Al": 2.82, "Hf": 4.5, "O": -1.99, "Sr": 2.51}}, "run_times": ["r²SCAN+rVV10 relaxation, perturbation theory with a field and Allen–Feldman sums in our DFT code, 6 runs (99 to 100 atoms): 376 to 536 s each on 16 vCPUs (AMD EPYC)."]}